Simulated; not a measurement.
{"material": "V₃Pd on CdZnTe₂(001)", "family": "metallic compounds on III–V and II–VI semiconductors", "design": {"semiconductor": "CdZnTe2", "face": "(001)", "contact": "V3Pd"}, "name": "V₃Pd on CdZnTe₂(001)", "semiconductor": "CdZnTe2", "semiconductor_face": "(001)", "contact": "V3Pd", "contact_structure": "relaxed from COD 1523039", "contact_space_group": "Pm-3n", "spin": "none, so any magnetic order is left out", "terminating_element": null, "segregated_element": null, "method": "Periodic cells of alternating semiconductor and contact, each with two interfaces and its own orientation of the contact, which takes the strain. The learned potential PET-MAD chose each cell's endings and arrangement. Our DFT code then relaxed all but the semiconductor's middle in r²SCAN (PAW, 480 eV). A barrier joins r²SCAN's Fermi level to the bulk's HSE06 band edges through the electrostatic potential in that middle, with spin–orbit coupling in the valence edge. It and the interface energy are means of the cell's two interfaces. The interface energy is against the bulk semiconductor and the strained contact, whose strain energy is the learned potential's, at the chemical potentials given, which are in the middle of any range that is left free, and against the pure element for any added atoms. That with no reservoir has each cell at the potentials that favour it least, of those that the two crystals allow with the difference between the two mixed elements held as given. A relaxation has settled once its forces are under 0.12 eV/Å and the next step promises under 0.03 eV, or once they are under 0.35 eV/Å and two steps have gained under 0.03 eV.", "check_against_measurements": {"summary": "This method failed its comparison with measurements on such contacts. Against 47 published barriers of cleanly laid contacts on III–V crystals, nearly all pure metals and two on an antimony-covered face, it was 0.30 eV off (root mean square), and 0.19 eV too low on average. The difference between two contacts on one crystal was 0.22 eV off, which is worse than the 0.17 eV of predicting none, though the difference between two semiconductors under one metal did beat that. These compounds, the ordered alloys and interface energies are unchecked. So these values are this method's, and aren't known to be a real contact's.", "properties": {}}, "notes": ["with one cell, the barrier is that of the arrangement found, and another search could give a different one", "every interface is clean and at 0 K; the search lets the outer 3 to 4 Å of each crystal mix, which for a reactive metal can take up most or all of the contact, as that may be only 11 Å thick", "the search is short and can miss the lowest arrangement, and the barriers have no image lowering or band bending", "the k-mesh is shifted to leave out the zone's centre, so states at a band's very edge aren't sampled; a negative barrier means that the Fermi level lies in the band, and its size is rough", "VASP supplied the band edges' small steps from the k-mesh to the true extrema, and the spin–orbit shift", "the two mixed elements' chemical potentials differ as the energies of formation of CdTe and ZnTe do, or as nearly as the contact allows", "CdZnTe₂ is an ordered crystal, which stands for the alloy with equal parts", "a parent compound's calculated gap is 0.2 to 0.4 eV too narrow, so this crystal's is probably narrower than the real alloy's", "the comparison with measurements above has no II–VI crystal; in a separate one, electron barriers on ZnS, ZnTe and CdTe were nearly 0.4 eV too low"], "caution": "Some of these results are doubtful; see the notes after them.", "electron_barrier_eV": 1.12, "hole_barrier_eV": 0.36, "hse06_band_gap_eV": 1.48, "interface_energy_J_per_m2": 0.9, "interface_energy_with_no_reservoir_J_per_m2": 1.31, "values_are": "means over the cells", "cells_without_a_result": 0, "barrier_standard_error_eV": 0.14, "barrier_standard_error_is": "from the 0.14 eV by which such a contact's cells usually scatter", "chemical_potentials_against_the_elements_eV": {"Cd": -0.56, "Zn": -0.56, "Te": -0.56, "V": -0.09, "Pd": -0.28}, "cells": [{"contact_face": "(100)", "contact_strains_percent": [4.5, 4.5], "area_angstrom2": 99.8, "formula": "Cd19Pd29Te46V80Zn19", "electron_barrier_eV": 1.12, "hole_barrier_eV": 0.36, "interface_energy_J_per_m2": 0.9, "rough_electron_barriers_at_the_semiconductors_upper_and_lower_faces_from_the_field_in_its_middle_eV": [1.02, 1.22], "depth_of_the_deepest_atom_whose_bonding_differs_from_the_bulks_angstrom": 3.5, "k_mesh": [4, 4, 1], "largest_force_eV_per_angstrom": 0.1, "relaxation_settled": true, "thickest_mixed_layer_angstrom": 0.7, "contact_atoms": 109, "contact_atoms_over_3.6_angstrom_from_the_semiconductors": 76, "structure_from_the_learned_potential": {"lattice_angstrom": [[4.468, 8.936, 0.0], [-8.936, 4.468, 0.0], [4.662, 0.974, 42.815]], "species": ["Pd", "Pd", "Pd", "V", "Pd", "V", "V", "V", "V", "V", "V", "V", "V", "V", "V", "V", "V", "V", "V", "V", "V", "V", "V", "V", "Pd", "Pd", "Pd", "Pd", "Te", "Te", "Te", "Te", "Te", "Te", "Cd", "Cd", "Cd", "Cd", "Te", "Te", "Te", "Te", "Te", "Zn", "Zn", "Zn", "Zn", "Zn", "Te", "Te", "Te", "Te", "Te", "Cd", "Cd", "Cd", "Cd", "Cd", "Te", "Te", "Te", "Te", "Te", "Zn", "Zn", "Zn", "Zn", "Zn", "Te", "Te", "Te", "Te", "Te", "Cd", "Cd", "Cd", "Cd", "Cd", "Te", "Te", "Te", "Te", "Te", "Zn", "Zn", "Zn", "Zn", "Zn", "Te", "Te", "Te", "Te", "Te", "Cd", "Cd", "Cd", "Cd", "Cd", "Te", "Te", "Te", "Te", "Te", "Zn", "Zn", "Zn", "Zn", "Te", "Pd", "Te", "Te", "Te", "Te", "Pd", "Pd", "Pd", "Pd", "V", "V", "V", "V", "V", "V", "V", "V", "V", "V", "V", "V", "V", "V", "V", "V", "V", "V", "V", "Pd", "Pd", "V", "Pd", "Pd", "V", "V", "V", "V", "V", "V", "V", "V", "V", "V", "V", "V", "Pd", "Pd", "Pd", "Pd", "V", "V", "V", "V", "V", "V", "V", "V", "V", "V", "V", "V", "Pd", "Pd", "Pd", "Pd", "V", "V", "V", "V", "V", "V", "V", "V", "V", "V", "V", "V", "Pd", "Pd", "Pd", "Pd", "V", "V", "V", "V"], "cartesian_positions_angstrom": [[-2.783, 6.242, -16.794], [3.909, 8.472, -16.801], [-0.527, 10.784, -16.761], [-5.61, 6.277, -16.752], [1.707, 4.083, -16.742], [-3.316, 10.714, -16.722], [-6.738, 4.02, -16.718], [-2.202, 1.778, -16.709], [-4.444, 8.461, -16.702], [-1.056, 4.038, -16.698], [1.098, 8.546, -16.686], [-0.017, 6.27, -16.671], [0.587, 1.841, -15.694], [-1.644, 8.557, -15.642], [-3.876, 4.063, -15.607], [2.824, 6.313, -15.554], [-3.919, 6.996, -14.593], [-3.742, 12.491, -14.556], [-6.113, 7.649, -14.519], [2.888, 9.225, -14.535], [-1.91, 11.136, -14.526], [-1.561, 5.833, -14.497], [0.599, 9.916, -14.485], [0.358, 4.455, -14.432], [-5.967, 5.062, -14.332], [-1.843, 2.974, -14.317], [0.71, 7.29, -14.286], [-4.063, 9.68, -14.287], [-8.272, 5.94, -13.058], [-4.461, 3.234, -12.988], [-1.998, 8.281, -12.989], [-6.452, 9.747, -12.915], [-1.181, 4.627, -12.211], [1.751, 8.967, -12.184], [-5.058, 6.743, -11.957], [-3.194, 11.329, -11.934], [2.156, 6.699, -10.244], [-2.191, 2.269, -10.241], [-4.225, 11.198, -9.306], [-0.286, 11.162, -9.325], [-4.235, 6.65, -9.362], [-0.341, 6.686, -9.281], [0.352, 2.262, -9.311], [-4.489, 4.442, -7.891], [-4.456, 8.819, -7.884], [0.023, 0.129, -7.816], [-0.004, 4.464, -7.844], [-0.019, 8.936, -7.862], [-6.702, 4.468, -6.376], [2.234, 4.468, -6.376], [2.234, 8.936, -6.376], [-2.234, 4.468, -6.376], [-2.234, 8.936, -6.376], [-2.234, 11.169, -4.653], [-6.702, 6.702, -4.653], [2.234, 6.702, -4.653], [-2.234, 2.234, -4.653], [-2.234, 6.702, -4.653], [0.0, 11.169, -2.929], [-4.468, 6.702, -2.929], [-4.468, 11.169, -2.929], [0.0, 2.234, -2.929], [0.0, 6.702, -2.929], [-4.468, 4.468, -1.464], [-4.468, 8.936, -1.464], [0.0, 0.0, -1.464], [0.0, 4.468, -1.464], [0.0, 8.936, -1.464], [-6.702, 4.468, 0.0], [2.234, 4.468, 0.0], [2.234, 8.936, 0.0], [-2.234, 4.468, 0.0], [-2.234, 8.936, 0.0], [-2.234, 11.169, 1.724], [-6.702, 6.702, 1.724], [2.234, 6.702, 1.724], [-2.234, 2.234, 1.724], [-2.234, 6.702, 1.724], [0.0, 11.169, 3.447], [-4.468, 6.702, 3.447], [-4.468, 11.169, 3.447], [0.0, 2.234, 3.447], [0.0, 6.702, 3.447], [-4.468, 4.468, 4.912], [-4.468, 8.936, 4.912], [0.0, 0.0, 4.912], [0.0, 4.468, 4.912], [0.0, 8.936, 4.912], [-6.702, 4.468, 6.376], [2.234, 4.468, 6.376], [2.234, 8.936, 6.376], [-2.234, 4.468, 6.376], [-2.234, 8.936, 6.376], [-2.204, 11.14, 8.134], [-6.772, 6.695, 8.054], [2.214, 6.686, 8.144], [-2.27, 2.21, 8.115], [-2.234, 6.706, 8.121], [-4.458, 11.57, 9.755], [-0.028, 7.037, 9.82], [-4.575, 7.005, 9.79], [0.019, 11.044, 9.86], [0.115, 2.15, 10.022], [-4.527, 4.556, 10.478], [-0.032, 4.64, 10.552], [-4.59, 10.813, 12.175], [-7.274, 5.918, 12.243], [-2.374, 4.456, 12.271], [-4.661, 6.196, 12.612], [-2.892, 8.257, 12.878], [2.586, 8.841, 12.993], [1.11, 5.076, 13.117], [-1.561, 11.697, 13.168], [-1.539, 6.253, 14.304], [-3.852, 12.991, 14.326], [-5.732, 8.269, 14.372], [0.926, 10.548, 14.447], [3.069, 6.538, 14.524], [-3.82, 4.261, 14.542], [0.698, 7.656, 14.561], [-3.663, 10.25, 14.566], [-6.1, 5.423, 14.575], [-1.489, 3.618, 14.647], [1.026, 2.386, 14.665], [-1.19, 9.098, 14.683], [-3.686, 7.205, 15.515], [3.039, 9.517, 15.662], [0.762, 5.016, 15.771], [-1.523, 11.725, 15.811], [-2.01, 4.969, 16.706], [-4.249, 11.675, 16.749], [-0.866, 7.237, 16.752], [-5.387, 9.512, 16.755], [-6.54, 7.245, 16.769], [-7.579, 4.988, 16.792], [-3.196, 2.817, 16.805], [1.912, 7.281, 16.824], [-4.805, 5.066, 16.825], [0.168, 9.466, 16.82], [-2.617, 9.415, 16.843], [-0.378, 2.728, 16.858], [-3.696, 7.237, 17.889], [0.772, 5.009, 18.0], [-1.48, 11.702, 18.033], [2.996, 9.465, 17.952], [-1.438, 8.892, 19.138], [3.038, 6.645, 19.13], [-3.674, 4.422, 19.124], [0.804, 2.197, 19.137], [-3.74, 10.046, 19.134], [0.734, 7.795, 19.133], [-5.973, 5.571, 19.129], [-1.5, 3.352, 19.131], [-1.49, 6.119, 19.082], [-5.922, 8.343, 19.1], [0.774, 10.58, 19.131], [-3.725, 12.82, 19.115], [-3.704, 7.238, 20.221], [0.765, 5.005, 20.252], [-1.474, 11.706, 20.271], [2.998, 9.471, 20.244], [-0.907, 7.252, 21.426], [-5.375, 9.494, 21.435], [-3.141, 2.794, 21.446], [-7.608, 5.023, 21.446], [0.189, 9.449, 21.448], [-4.273, 11.687, 21.453], [-2.039, 4.984, 21.426], [-6.51, 7.224, 21.438], [-2.592, 9.472, 21.448], [1.881, 7.239, 21.439], [-4.823, 5.008, 21.434], [-0.357, 2.772, 21.444], [-3.703, 7.241, 22.616], [0.766, 5.005, 22.644], [-1.473, 11.708, 22.658], [3.0, 9.474, 22.637], [-1.445, 8.894, 23.759], [3.045, 6.665, 23.746], [-3.662, 4.43, 23.736], [0.793, 2.19, 23.754], [-3.736, 10.043, 23.763], [0.733, 7.822, 23.741], [-5.97, 5.586, 23.743], [-1.505, 3.337, 23.753], [-1.463, 6.109, 23.754], [-5.946, 8.363, 23.772], [0.746, 10.592, 23.775], [-3.696, 12.819, 23.792], [-3.7, 7.244, 24.871], [0.767, 5.003, 24.941], [-1.475, 11.704, 24.963], [2.997, 9.481, 24.888]]}, "structure_relaxed_in_r2scan": {"lattice_angstrom": [[4.468, 8.936, 0.0], [-8.936, 4.468, 0.0], [4.634, 0.934, 42.89]], "species": ["Pd", "Pd", "Pd", "V", "Pd", "V", "V", "V", "V", "V", "V", "V", "V", "V", "V", "V", "V", "V", "V", "V", "V", "V", "V", "V", "Pd", "Pd", "Pd", "Pd", "Te", "Te", "Te", "Te", "Te", "Te", "Cd", "Cd", "Cd", "Cd", "Te", "Te", "Te", "Te", "Te", "Zn", "Zn", "Zn", "Zn", "Zn", "Te", "Te", "Te", "Te", "Te", "Cd", "Cd", "Cd", "Cd", "Cd", "Te", "Te", "Te", "Te", "Te", "Zn", "Zn", "Zn", "Zn", "Zn", "Te", "Te", "Te", "Te", "Te", "Cd", "Cd", "Cd", "Cd", "Cd", "Te", "Te", "Te", "Te", "Te", "Zn", "Zn", "Zn", "Zn", "Zn", "Te", "Te", "Te", "Te", "Te", "Cd", "Cd", "Cd", "Cd", "Cd", "Te", "Te", "Te", "Te", "Te", "Zn", "Zn", "Zn", "Zn", "Te", "Pd", "Te", "Te", "Te", "Te", "Pd", "Pd", "Pd", "Pd", "V", "V", "V", "V", "V", "V", "V", "V", "V", "V", "V", "V", "V", "V", "V", "V", "V", "V", "V", "Pd", "Pd", "V", "Pd", "Pd", "V", "V", "V", "V", "V", "V", "V", "V", "V", "V", "V", "V", "Pd", "Pd", "Pd", "Pd", "V", "V", "V", "V", "V", "V", "V", "V", "V", "V", "V", "V", "Pd", "Pd", "Pd", "Pd", "V", "V", "V", "V", "V", "V", "V", "V", "V", "V", "V", "V", "Pd", "Pd", "Pd", "Pd", "V", "V", "V", "V"], "cartesian_positions_angstrom": [[-2.735, 6.23, -16.819], [3.842, 8.531, -16.855], [-0.546, 10.813, -16.77], [-5.584, 6.288, -16.77], [1.689, 4.086, -16.704], [-3.331, 10.784, -16.732], [-6.789, 4.043, -16.718], [-2.256, 1.785, -16.695], [-4.44, 8.451, -16.676], [-1.079, 4.039, -16.67], [1.071, 8.562, -16.677], [-0.021, 6.238, -16.666], [0.522, 1.8, -15.689], [-1.656, 8.559, -15.675], [-3.851, 4.164, -15.654], [2.894, 6.488, -15.572], [-3.919, 7.104, -14.718], [-3.769, 12.605, -14.626], [-6.252, 7.714, -14.478], [2.92, 9.142, -14.424], [-1.871, 11.072, -14.533], [-1.642, 5.823, -14.398], [0.61, 9.913, -14.491], [0.28, 4.479, -14.402], [-5.938, 5.108, -14.401], [-1.892, 2.964, -14.337], [0.691, 7.292, -14.349], [-4.084, 9.757, -14.318], [-8.168, 6.031, -13.061], [-4.451, 3.261, -13.061], [-1.987, 8.384, -13.038], [-6.506, 9.874, -12.994], [-1.224, 4.643, -12.157], [1.717, 9.038, -12.128], [-4.934, 6.804, -12.062], [-3.294, 11.506, -12.024], [2.157, 6.738, -10.206], [-2.176, 2.291, -10.136], [-4.21, 11.21, -9.342], [-0.292, 11.18, -9.322], [-4.27, 6.653, -9.394], [-0.358, 6.677, -9.302], [0.385, 2.271, -9.298], [-4.491, 4.451, -7.885], [-4.46, 8.809, -7.89], [0.023, 0.138, -7.81], [-0.005, 4.472, -7.835], [-0.02, 8.949, -7.864], [-6.702, 4.468, -6.376], [2.234, 4.468, -6.376], [2.234, 8.936, -6.376], [-2.234, 4.468, -6.376], [-2.234, 8.936, -6.376], [-2.234, 11.169, -4.653], [-6.702, 6.702, -4.653], [2.234, 6.702, -4.653], [-2.234, 2.234, -4.653], [-2.234, 6.702, -4.653], [0.0, 11.169, -2.929], [-4.468, 6.702, -2.929], [-4.468, 11.169, -2.929], [0.0, 2.234, -2.929], [0.0, 6.702, -2.929], [-4.468, 4.468, -1.464], [-4.468, 8.936, -1.464], [0.0, 0.0, -1.464], [0.0, 4.468, -1.464], [0.0, 8.936, -1.464], [-6.702, 4.468, 0.0], [2.234, 4.468, 0.0], [2.234, 8.936, 0.0], [-2.234, 4.468, 0.0], [-2.234, 8.936, 0.0], [-2.234, 11.169, 1.724], [-6.702, 6.702, 1.724], [2.234, 6.702, 1.724], [-2.234, 2.234, 1.724], [-2.234, 6.702, 1.724], [0.0, 11.169, 3.447], [-4.468, 6.702, 3.447], [-4.468, 11.169, 3.447], [0.0, 2.234, 3.447], [0.0, 6.702, 3.447], [-4.468, 4.468, 4.912], [-4.468, 8.936, 4.912], [0.0, 0.0, 4.912], [0.0, 4.468, 4.912], [0.0, 8.936, 4.912], [-6.702, 4.468, 6.376], [2.234, 4.468, 6.376], [2.234, 8.936, 6.376], [-2.234, 4.468, 6.376], [-2.234, 8.936, 6.376], [-2.21, 11.142, 8.134], [-6.795, 6.692, 8.06], [2.212, 6.687, 8.151], [-2.309, 2.219, 8.083], [-2.207, 6.704, 8.104], [-4.456, 11.581, 9.785], [-0.028, 7.038, 9.839], [-4.558, 7.01, 9.744], [0.02, 11.026, 9.867], [0.104, 2.145, 10.046], [-4.534, 4.55, 10.376], [0.002, 4.633, 10.529], [-4.636, 10.957, 12.241], [-7.318, 6.059, 12.294], [-2.384, 4.456, 12.33], [-4.717, 6.079, 12.506], [-3.108, 8.289, 13.004], [2.501, 8.938, 13.064], [1.22, 5.078, 13.136], [-1.564, 11.717, 13.216], [-1.569, 6.299, 14.307], [-3.873, 13.064, 14.43], [-5.639, 8.294, 14.441], [0.784, 10.599, 14.536], [2.952, 6.648, 14.519], [-3.894, 4.398, 14.508], [0.633, 7.721, 14.589], [-3.689, 10.365, 14.668], [-6.086, 5.468, 14.61], [-1.602, 3.659, 14.774], [1.06, 2.536, 14.762], [-1.307, 9.107, 14.73], [-3.747, 7.035, 15.629], [2.929, 9.475, 15.712], [0.685, 5.026, 15.755], [-1.548, 11.772, 15.844], [-2.062, 4.964, 16.716], [-4.285, 11.7, 16.781], [-0.874, 7.256, 16.806], [-5.39, 9.539, 16.772], [-6.589, 7.204, 16.788], [-7.621, 4.99, 16.847], [-3.215, 2.764, 16.848], [1.882, 7.254, 16.873], [-4.844, 5.008, 16.914], [0.14, 9.415, 16.865], [-2.659, 9.406, 16.893], [-0.429, 2.68, 16.877], [-3.728, 7.229, 17.969], [0.717, 4.971, 18.041], [-1.532, 11.664, 18.129], [2.956, 9.468, 18.029], [-1.483, 8.897, 19.192], [3.005, 6.675, 19.162], [-3.7, 4.455, 19.167], [0.755, 2.216, 19.178], [-3.776, 10.039, 19.19], [0.71, 7.835, 19.165], [-5.99, 5.615, 19.161], [-1.535, 3.346, 19.165], [-1.508, 6.111, 19.139], [-5.966, 8.374, 19.148], [0.724, 10.606, 19.206], [-3.748, 12.822, 19.184], [-3.752, 7.218, 20.29], [0.725, 4.989, 20.285], [-1.51, 11.694, 20.329], [2.948, 9.458, 20.323], [-0.926, 7.237, 21.479], [-5.401, 9.479, 21.486], [-3.164, 2.792, 21.521], [-7.637, 5.015, 21.5], [0.145, 9.39, 21.51], [-4.322, 11.634, 21.505], [-2.09, 4.936, 21.471], [-6.562, 7.181, 21.475], [-2.63, 9.44, 21.517], [1.841, 7.205, 21.489], [-4.872, 4.98, 21.493], [-0.397, 2.745, 21.5], [-3.738, 7.231, 22.677], [0.726, 4.991, 22.677], [-1.517, 11.687, 22.711], [2.962, 9.471, 22.695], [-1.48, 8.922, 23.862], [3.016, 6.649, 23.798], [-3.716, 4.439, 23.81], [0.771, 2.205, 23.82], [-3.77, 10.07, 23.843], [0.719, 7.812, 23.828], [-6.02, 5.578, 23.798], [-1.525, 3.357, 23.826], [-1.507, 6.106, 23.789], [-5.965, 8.342, 23.823], [0.711, 10.579, 23.83], [-3.749, 12.815, 23.842], [-3.715, 7.27, 24.896], [0.731, 4.98, 24.975], [-1.528, 11.686, 25.008], [2.961, 9.477, 24.912]]}}], "notes_on_the_results": {"notes": ["in cell 1 the two interfaces together are rich in the semiconductor's anions, as the search could choose among a face's endings and add atoms; a real contact with fewer to draw on could have another barrier", "the search could add or remove atoms at the chemical potentials given, as if from a reservoir, and the interface energy includes what that gained; had the two crystals been their only source, with pure elements left over or the alloy's proportions shifted, the same cells would give 1.31 J/m², or less if those elements reacted in turn", "along (001) this ordered alloy is a stack of pure planes, and the search tried only three of each face's four endings, so which parent compound's layer meets the contact, and a surplus of up to a plane, may come from that limit or from only a slight preference"]}, "run_times": ["structure search with the learned potential PET-MAD, 2 runs (84 to 193 atoms): 716 to 735 s each on 16 vCPUs (AMD EPYC, Intel Xeon).", "r²SCAN relaxation in our DFT code (193 atoms): 643 s on 60 vCPUs (Intel Xeon).", "r²SCAN single point in our DFT code (193 atoms): 1,186 s on 60 vCPUs (AMD EPYC)."]}